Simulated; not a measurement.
{"formula": "La8Ni2Ru", "space_group": "C2/m", "property": "Mössbauer parameters", "of": {"nucleus": "99Ru"}, "method": {"name": "r²SCAN", "program": "dft", "known_error": "In our tests its isomer shifts missed 11 measured ones by 0.06 mm/s on average, of a range of 1.9."}, "notes": ["The parameters are for atoms at rest. Velocities are for the γ ray of 89.4 keV. The coupling is eQVzz, for the excited level's tabulated quadrupole moment Q of +231 mb (Stone, IAEA, INDC(NDS)-0833, 2021).", "The hyperfine field rests on the calculated magnetic order, leaves out its orbital and dipolar parts, which can be as large, and isn't given as a value. In our tests on two oxides, with parallel spins, it was 0.9 and 2.9 times the measured one.", "The isomer shift is against Ru metal, from the density at the nucleus by a straight line that is fitted to the measured shifts of 11 sites. Four of those are complex ions, which we calculated in salts of our own choice. We haven't compared this nucleus's calculated couplings with measured ones.", "The gradients are those of the magnetic state, whose order, uneven filling of the orbitals or slight distortion can give a site a gradient or an asymmetry that the structure's symmetry forbids."], "caution": "Some of these results are doubtful; see the notes after them.", "structure": {"cell": {"a": 12.977, "b": 7.423, "c": 7.426, "beta": 91.93}, "sites": [["La", "4i", 0.2082, 0, 0.8918], ["La", "4i", 0.2811, 0, 0.4093], ["La", "8j", 0.0333, 0.2585, 0.2606], ["Ni", "4i", 0.0985, 0, 0.5583], ["Ru", "2a", 0, 0, 0]], "relaxed_in": "r²SCAN", "starting_structure": "a calculated one from the Alexandria database"}, "values": {"sites": {"Ru": {"isomer_shift_mm_per_s": 0.35, "quadrupole_coupling_mm_per_s": -0.17, "Vzz_1e21_V_per_m2": -2.17, "asymmetry": 0.5, "Vzz_axis": "at 72° to its shortest bond (to La)", "contact_hyperfine_field_T": null}}}, "ground_state": {"method": "r²SCAN", "program": "dft", "energy_above_hull_meV_per_atom": 84, "magnetic_order": "ferromagnetic"}, "notes_on_the_results": {"notes": ["At Ru, a coarser mesh of k-points changes the quadrupole coupling by 0.03 mm/s.", "At Ru the calculation gives a contact hyperfine field of −6.0 T, counted as positive along the crystal's net spin moment.", "By Löwdin's projections, Ru's d orbitals hold 7.51 electrons, and dxy + dx²−y² − (dxz + dyz)/2 − dz² is −0.01, with z along the axis of Vzz. These counts move charge from anions to cations, so they compare only between sites with like neighbours, and to about 0.03 electron. A positive imbalance makes Vzz more positive, but uneven p orbitals, which aren't counted, often outweigh it.", "The remaining notes are on the crystal's structure and ground state.", "DFT often gives a metal weak moments that the real one lacks, so this one's may not be real."]}, "run_times": {"this_property": ["r²SCAN single point with electric field gradients, 2 runs (11 atoms, spin-polarised): 4.7 min (560 k-points) and 8.6 min (288 k-points) on 16 vCPUs.", "r²SCAN single point (11 atoms, 288 k-points, spin-polarised): 5.0 min on 16 vCPUs (AMD EPYC).", "Together these used 4.9 vCPU-hours."]}}